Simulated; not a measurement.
{"formula": "FeSn2F6", "space_group": "P2_1/c", "property": "Bader charges", "method": {"name": "r²SCAN+U (U = 2.5 eV on Fe), with Bader's analysis of the density", "program": "our DFT code", "known_error": "In our tests on over 100 crystals, our DFT code's and VASP's mean charges of an element differed by 0.01 e in the median, and by about 0.3 e at most, in perchlorates, where our DFT code's match a calculation with all the electrons."}, "notes": ["A Bader charge is not an oxidation state: in a salt it's usually smaller, and in an alloy it also counts how the atoms share the space.", "Our own script averages the atoms' charges, and gives any maximum of the density on a bond between two like atoms of a non-metal or metalloid to those atoms.", "The values leave out spin–orbit coupling.", "The remaining notes are on the crystal's structure and ground state.", "In our tests on five chlorides and bromides, the gap in r²SCAN with a U was up to 1.5 eV too narrow. We have tested no fluoride, whose gap may be several eV too narrow.", "r²SCAN+U can choose the wrong magnetic order, or give one to a crystal that really has none."], "caution": "The crystal's structure or ground state is in some doubt; see the notes after the results.", "values": {"mean_charges_e": {"Fe": 1.59, "Sn": 1.59, "F": -0.79}, "mean_basin_volumes_Å3": {"Fe": 9.6, "Sn": 27.1, "F": 16.2}}, "structure": {"cell": {"a": 5.681, "b": 7.843, "c": 9.237, "beta": 123.97}, "sites": [["Fe", "2a", 0, 0, 0], ["Sn", "4e", 0.2807, 0.1265, 0.7489], ["F", "4e", 0.1945, 0.1158, 0.2443], ["F", "4e", 0.2891, 0.6914, 0.605], ["F", "4e", 0.308, 0.131, 0.9849]], "relaxed_in": "r²SCAN+U (U = 2.5 eV on Fe)", "starting_structure": "a calculated one from the Alexandria database"}, "ground_state": {"method": "r²SCAN+U", "program": "our DFT code", "energy_above_hull_meV_per_atom": 35, "magnetic_order": "antiferromagnetic", "kind_of_order_is_decided_in_this_method": false}, "notes_on_the_results": {"notes": ["The basins leave out 6% of the cell, where the density is under 0.001 electrons per bohr³.", "The remaining notes are on the crystal's structure and ground state.", "The magnetic order is undecided, since the lowest states are too close to rank with confidence."]}, "run_times": {"this_property": ["Our DFT code, r²SCAN+U single point with Bader charges (18 atoms, 112 k-points, spin-polarised): 64 s on 16 vCPUs (Intel Xeon)."]}}